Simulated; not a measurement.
{"formula": "RbZn2AsH2", "space_group": "Cmcm", "property": "relaxed structure and formation energy", "method": {"name": "r²SCAN", "program": "dft", "known_error": "On compounds other than oxides and halides in our tests, it missed measured formation enthalpies by 0.06 eV per atom and volumes by 1.6% on average. Its competing phases and elements may have used any of our builds. Put on one zero, their energies agreed within 0.13 meV per atom in nine of ten, but about one magnetic run in fifty ended in another state."}, "notes": ["The hull is built from a list of measured and predicted phases of these elements, in the same method. Most of those were relaxed by a learned potential and then loosely by DFT, which in a few left the potential's cell as it was.", "The formation energy leaves out zero-point energy, which matters with so much hydrogen.", "The formation energy is relative to bcc Rb, hcp Zn, black As (not its usual form) and H₂ molecules.", "Our list of phases has no other structure of this formula, so none was compared.", "The gap in r²SCAN is typically 20 to 30% too narrow, by our tests."], "values": {"formation_energy_eV_per_atom": -0.274, "energy_above_hull_meV_per_atom": 27, "cohesive_energy_eV_per_atom": 2.15, "band_gap_eV": 2.02, "gap_is_direct": false, "least_direct_gap_eV": 2.37, "density_g_per_cm3": 3.92, "volume_Å3_per_atom": 20.7, "magnetic_order": "none", "dimensions_of_bonding": 3, "is_polar": false, "nearest_neighbours_Å": {"Zn–H": 1.75, "Zn–As": 2.53, "Rb–H": 3.35}, "neighbours": {"Rb": "6 H (2 at 3.35 and 4 at 3.37 Å), 4 As (2 at 3.45 and 2 at 3.88 Å) and 4 Zn at 3.66 Å", "Zn": "2 H at 1.75 Å (108° apart), 3 Zn (2 at 2.51 and 1 at 2.66 Å) and 2 As at 2.53 Å [ZnH₂As₂ tetrahedron, angles 102 to 117°]", "As": "4 Zn at 2.53 Å and 4 Rb (2 at 3.45 and 2 at 3.88 Å)", "H": "2 Zn at 1.75 Å (92° apart) and 3 Rb (1 at 3.35 and 2 at 3.37 Å)"}, "lowest_mixture_of_other_formulas": [{"formula": "RbZn4As3", "space_group": "P4/mmm", "share_of_atoms": 0.444, "formation_energy_eV_per_atom": -0.394, "structure_is_from": "the Materials Project"}, {"formula": "Rb2ZnH4", "space_group": "Pnma", "share_of_atoms": 0.373, "formation_energy_eV_per_atom": -0.325, "structure_is_from": "the Materials Project"}, {"formula": "H2", "share_of_atoms": 0.12}, {"formula": "RbZn13", "space_group": "Fm-3c", "share_of_atoms": 0.062, "formation_energy_eV_per_atom": -0.082, "structure_is_from": "the Materials Project"}], "energy_above_that_mixture_meV_per_atom": 27}, "structure": {"cell": {"a": 7.665, "b": 12.932, "c": 5.012}, "sites": [["Rb", "4c", 0, 0.1819, 0.25], ["Zn", "8e", 0.3267, 0, 0], ["As", "4c", 0, 0.6352, 0.25], ["H", "8g", 0.1926, 0.9492, 0.25]], "relaxed_in": "r²SCAN", "before_relaxation": {"source": "a calculated one from the Alexandria database", "space_group": "P2_1/m", "cell": {"a": 7.521, "b": 5.074, "c": 7.648, "beta": 118.29}, "sites": [["Rb", "2e", 0.1819, 0.25, 0.3066], ["Zn", "4f", 0.3424, 0.5001, 0.8142], ["As", "2e", 0.6694, 0.25, 0.901], ["H", "2e", 0.1569, 0.25, 0.7086], ["H", "2e", 0.7087, 0.25, 0.3655]]}}, "notes_on_the_results": {"notes": ["DFT reaches this structure both by itself and after a learned potential has taken the relaxation's first steps. No distortion of lower symmetry was looked for, except any that an order of spins or orbitals brings, so the crystal may be unstable against one.", "The crystal's relaxation began in space group P2_1/m with 12 atoms in the primitive cell, and ended within 0.03 Å of the higher symmetry of space group Cmcm.", "Through its 2 As and 2 H, Zn shares edges with 3 Zn, and corners with 2 Zn (Zn–As–Zn 93°). That count leaves out Rb.", "No moments survive from a start with parallel spins.", "The band gap is indirect, from Γ to a point near k = (0.52, 0, 0). The least direct gap lies at a point near k = (0, 1, 0.22). Here k is in the reciprocal axes of the conventional cell."]}, "run_times": {"relaxation_and_ground_state": ["The learned potential PET-MAD, first guess at the structure, which DFT may not use (12 atoms): 12 s on 4 vCPUs (AMD EPYC).", "r²SCAN single point, 2 runs (12 atoms, 45 k-points, spin-polarised): 8 to 16 s each on 4 vCPUs.", "r²SCAN relaxation, 5 runs (12 atoms): from 3 s (45 k-points, 2 steps) to 20 s (45 k-points, 11 steps) on 16 vCPUs, summing to 43 s.", "r²SCAN relaxation (12 atoms, 24 k-points, 4 steps): 11 s on 4 vCPUs (Intel Xeon).", "r²SCAN single point with band energies (12 atoms, 45 k-points, bands at 95 k-points): 10 s on 16 vCPUs (Intel Xeon).", "r²SCAN single point with band energies, 2 runs (12 atoms, 45 k-points): 9 s (bands at 9 k-points) and 14 s (bands at 29 k-points) on 4 vCPUs (Intel Xeon).", "Together these used 19 vCPU-minutes."]}}